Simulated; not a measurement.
{"title": "Selective deposition: MoCl₅ [molybdenum pentachloride] on a layer of the inhibitor butanal on bare cubic TaN(100), distorted", "layer": {"each_molecule_binds_by": "butanal → butanal*", "molecules_in_the_full_cell": 6, "molecules_per_nm2": 3.9, "note": "The layer is taken as given here, whether or not it would form and last at a process's temperature."}, "notation": "A star marks what is bound to the surface, and an inhibitor's group is written as its formula in square brackets.", "series": [{"series": "Selective deposition: MoCl₅ [molybdenum pentachloride] on a layer of butanal on each surface", "what_changes": "the surface"}, {"series": "Selective deposition: each precursor on a layer of butanal on bare cubic TaN(100), distorted", "what_changes": "the precursor"}, {"series": "Selective deposition: MoCl₅ [molybdenum pentachloride] on a layer of each inhibitor on bare cubic TaN(100), distorted", "what_changes": "the inhibitor"}], "method": {"slab": "The slab was cut from the bulk crystal, with 3 atomic layers. The lowest is held at the bulk's places. The best arrangements from annealing with the learned potential PET-MAD-S were at most 0.01 eV lower in DFT. Learned potentials proposed the layer's packing. For this record DFT relaxed all but the 32 held atoms of the slab's 174 (Ta₄₈C₂₄H₄₈N₄₈O₆), in a periodic cell of 12.41 by 12.41 Å at 90° (1.54 nm²) that is 25 Å high. Those atoms and that height are the full layer's.", "dft": "Plane-wave PAW DFT, with a cutoff of 540 eV (around which the plane waves fade out), a 3×3 mesh of k-points centred on Γ, Gaussian smearing of 0.2 eV and a dipole correction. Each gas is one molecule in a box, at the same cutoff. Structures were converged on r²SCAN+rVV10's own forces, to 0.05 eV/Å, or at worst 0.1, unless a doubt says otherwise, by our optimiser, in which a learned potential only chooses the next point. Each energy is then a single point with a search for lower electronic states, magnetic ones included. The values in optB88-vdW and rev-vdW-DF2 are such single points on r²SCAN+rVV10's structures, and not those methods' own minima or saddles.", "search": "The structures were proposed by the potential PET-MAD (PET-MAD-S 1.6, learned from r²SCAN without spin), with D3(BJ) added. It would flatten this face, so its forces on the face's atoms were shifted to vanish at the clean slab's structure in DFT. For binding, the whole precursor was dropped on the layer from up to 32 starts, and the lowest were briefly annealed with the layer. A reaction's own start counts as bound too, unless the potential's way in to it has a hump that would hinder it. A lower start behind such a hump is noted, or listed as a reaction if it binds by over 1.8 eV. Each search's energies count from the lowest, in DFT, of a few forms of the layer alone, among them any lower one that it had itself made. These reactions were searched, unless a note says otherwise: the sort that is fastest on the clean face and up to two others, at the roomiest places that the layer leaves, and the likeliest of a few sorts of attack on the inhibitor. For each, the precursor was lowered into the layer from up to 32 starts, held with its bonds half made, and annealed. The lowest structures were climbed to saddles, or scanned along those bonds. Where the top was low, the precursor was also drawn back out by stages, to look for a higher point on its way in. DFT then converged the best path's top and its products, but didn't follow the path between them. A saddle has a negative curvature in DFT along the reacting bonds, and may have soft unstable motions besides. Where none was reached, the top is a structure that springs held, without the springs' energy, which can lie above or below the true saddle. Where the way in has a top too, the values are for the one whose free energy at 500 K is estimated to be higher, and each rate takes whichever is higher by its own method and temperature. A second learned potential also annealed some of the best structures, and its structure is used where DFT found that clearly lower. A lower pose or path, or another reaction altogether, may exist.", "states": "All of these are r²SCAN+rVV10's, unless a key names another method. An atom's number is its place in the cell, and a bonded neighbour is any atom within about 1.3 times the sum of the covalent radii, which at a saddle can be a mere contact. Energies count from the surface before the step, with any arriving gas far away. Atoms' moments are Hirshfeld's. The dipole is the whole cell's, and is positive where its positive end is on top. The room above a site is the mean distance to the inhibitors' nearest heavy atom from points 1.5, 3 and 4.5 Å above it, each counted up to 6 Å. Positions are those of the precursor and the atoms that hold it, with the vacuum along +z.", "rates": "Rates are by transition-state theory, from each named method's energies on r²SCAN+rVV10's structures, with a value for each temperature. The spread is the range of the methods' logarithms. rev-vdW-DF2 and optB88-vdW are close kin, so their agreement shows little. Gases are ideal, with their translation, rigid rotation, symmetry number and spin. Vibrations from the clean face are r²SCAN+rVV10's harmonic ones for the same sort of state without the inhibitor, so they leave out any entropy that crowding takes. Estimated vibrations come from a rule of ours, which turns a gas's rigid motions into soft vibrations and is fitted to calculated ones, so their prefactors are only typical ones. On 919 calculated states, most of them outside that fit, it misses the free energy's thermal part by 12% on average (about 13-fold in a rate at 280 °C), and by far more with bulky ligands, so it's shifted to match a like calculated state where there is one. Every site is taken to cover 0.2 nm², to match the calculated one, to ignore its neighbours and to trap each molecule that strikes it while it's empty. Desorption follows from that by detailed balance. “At once” marks a constant over kT/h, about 10¹³ s⁻¹, where this theory fails and no spread is given. A reaction's rate is how fast an unreacted site is converted for good, if that were its only reaction. A product can fall back until its by-product leaves, or until a further step uses it up, which is assumed to take a second. Only the time that a site spends unreacted is counted, so a rate can exceed that step's. A reaction with no barrier, whose product lies below the bound molecule, is taken straight from the gas, with no wait as that molecule, so its rate is an upper limit. The rate includes the wait for a molecule, so it can't exceed the collisions, and methods that all reach that limit may still differ on the barrier. Tunnelling, other conformers and a weakly bound molecule's free gliding are left out, so the spread isn't the whole error. These are single steps on an ideal face, and not rates of growth. An unbonded top on the way in has a loose molecule's estimate, plus 0.14 eV at 500 K, which is the mean excess of six such tops' own vibrations on oxides."}, "known_errors": ["This method's transition states missed our check against measurements: r²SCAN+rVV10 put 18 of 19, mostly of small molecules on silicon and metals, lower against the gas than experiments do, and was off by 0.38 eV on average (76% of their mean size, or 3.7 decades in a rate at 250 °C), and rev-vdW-DF2 by 0.30 eV (59%). A second check judged r²SCAN+rVV10's mean errors by pass marks that we fixed beforehand. Its measurements are mostly of small molecules, and its desorptions mostly of weakly bound ones, near 200 K. The 55 free-energy barriers to desorption from metals were 22% off, mostly too high, which passes, but is no better than guessing one value for all (rev-vdW-DF2 was 30% off, mostly too low, and misses). Without Au and Ag r²SCAN+rVV10's error is 32%, which would miss. The 31 on bare oxides and graphite were 18% off, which passes (rev-vdW-DF2 was 29% off, and misses). The 20 prefactors of desorption were 1.5 decades off, mostly too high, which only just passes, but is no better than guessing one value for all. The 16 free-energy barriers to a first reaction on metals were 26% off, mostly too low, which misses (rev-vdW-DF2 was 26% off, mostly too low, and misses). The 14 free-energy barriers to a layer's decomposition on metals were 51% off, mostly too high, which misses, and is no better than guessing one value for all (rev-vdW-DF2 was 50% off, and misses). The worst was four times too high, in a perfect layer that left its fragments no free site, and 3 more layers gave no value. The 10 chances that a precursor reacts at a collision were 4.2 decades off, too high in 8, which misses, and is no better than guessing one value for all (rev-vdW-DF2 was 4.0 decades off, too high in 8, and misses). About half of those references are our estimates from the dose that saturates a face, whereas the calculation is for its best site. The 12 chances that H₂ or CH₄ reacts at a collision with a metal were 1.6 decades off, too high in 12, which passes (rev-vdW-DF2 was 1.0 decades off, too high in 10, and passes). The 43 full layers' densities were 27% off, which misses. On metals the outcome was right for 42 of 43 molecules that react on heating, and 18 of 27 that leave whole, which misses. Another 5 of its slowest cases hadn't ended. No rate was checked for a precursor of Mo, Ru or Hf, on a native oxide, or for any precursor on a layer.", "The layer is one packing in a small periodic cell, on an ideal slab, and a missing molecule repeats in every cell. A real layer has a range of gaps, and boundaries and dirt, and can spread aside to make room. A co-reactant can also change it, as by hydrolysing a silane's remaining ligands. So these numbers don't say whether a real film grows. No barrier in a layer has been checked against a measurement.", "Forty cases on layers were searched again, from another seed and with twice the effort. In r²SCAN+rVV10, 76 bound states moved by 0.06 eV on average (5% of the binding), and three were lower by 0.2 to 0.9 eV. 126 reactions' tops moved by 0.15 eV (13% of their mean distance from the gas's level): 12 were lower by 0.2 to 1.3 eV, and 14 higher by 0.2 to 1.0. So the fastest rate at 250 °C moved over a hundredfold on 17 of 75 faces. Both searches share their potentials and their rules for sites, and can miss the same path.", "Outside the rates, energies are electronic ones, extrapolated to no smearing, with no zero-point, thermal or entropy terms and no spin–orbit coupling. They hold for this slab and coverage, and the slab's size wasn't varied for this case.", "These are calculated steps on ideal slabs, and no forecast of whether or where a film grows, even where the methods agree. A rule that we built on such steps called 22 of 50 published cases of selective deposition rightly (44%), where always saying “no selectivity” gets 25.", "The TaN(100) slab isn't in its lowest form. The values here count from the slab as it was prepared, unless they say otherwise. We didn't test whether a state has taken a lower form.", "Our TaN(100) has only three planes, which may be too few. "], "doubts": ["Real cubic TaN has vacancies. This perfect, thin slab distorts, which lifts one top N in four and lowers the energy by about 0.17 eV for each top Ta. That pattern is this cell's, not a measured one, and an adsorbate can change it."], "on_the_full_layer": {"the_layer_alone": {"room_above_the_roomiest_site_Å": 2.4, "moments_muB": {"cell": 0.41}, "work_function_eV": 3.54, "dipole_e_Å": 0.0}, "binding": {"doubts": ["Some of these results are doubtful; see the notes after them."], "value": {"quantity": "adsorption energy of the whole precursor, which is negative where it binds", "eV": {"r²SCAN+rVV10": -1.55, "optB88-vdW": -1.43, "rev-vdW-DF2": -1.16}, "agreement": "The slab's 3 methods with dispersion agree on the sign, and span 0.39 eV, or 25% of r²SCAN+rVV10's value."}, "held_by": "the charge that it has traded with the surface, with no bond or hydrogen bond, going by distances", "shortest_distances_Å": {"its Cl to an inhibitor's H": 2.68}, "height_of_its_Mo_above_the_undisturbed_layer's_highest_heavy_atom_Å": 1.2, "bader_charge_of_the_bound_molecule_e": -0.72, "notes": ["optB88-vdW's values are less sure, since the program warned of the bound precursor (density in vacuum).", "In optB88-vdW the atoms' moments differ much from r²SCAN+rVV10's in the bound precursor and the layer alone.", "rev-vdW-DF2's values are less sure, since the program warned of the bound precursor (density in vacuum).", "In rev-vdW-DF2 the atoms' moments differ much from r²SCAN+rVV10's in the bound precursor and the layer alone."], "notes_on_the_results": {"doubts": ["The bound precursor is partly or wholly an ion, with no bond to the face or the layer. Such ions repel, so this binding holds only for about one to a cell, and doesn't show that they would fill the sites. No hybrid checked that transfer of charge, which semilocal functionals tend to overstate.", "The program warned of the electronic state or energy of the bound precursor (density in vacuum)."]}}, "reactions": [{"sort": "scission of its Mo–Cl bond", "equation": "MoCl₅ → MoCl₄* + Cl*"}], "not_searched": ["No attack on the inhibitor was searched, since none of the usual sorts suits it and this precursor."], "rates": {"celsius": [250, 400, 550], "gas_pressure_Pa": 10, "log10_collisions_with_a_site_per_second": [4.1, 4.1, 4.0], "the_whole_molecule": {"vibrations": "estimated", "entropy_of_adsorption_J_per_mol_K_at_400_C_and_1_bar": -172, "desorption": {"log10_prefactor_per_second_at_400_C": 16.8, "arrhenius_activation_energy_eV_at_400_C": {"r²SCAN+rVV10": 1.41, "rev-vdW-DF2": 1.02, "optB88-vdW": 1.28}, "log10_rate_constant_per_second": {"r²SCAN+rVV10": [3.3, 6.3, 8.2], "rev-vdW-DF2": [7.0, 9.2, 10.6], "optB88-vdW": [4.5, 7.3, 9.0], "spread": [3.7, 2.9, 2.4]}}, "log10_share_of_sites_taken_if_it_did_not_react": {"r²SCAN+rVV10": [-0.1, -2.2, -4.2], "rev-vdW-DF2": [-2.9, -5.1, -6.6], "optB88-vdW": [-0.5, -3.2, -4.9], "spread": [2.8, 2.9, 2.4]}}, "reactions": [{"equation": "MoCl₅ → MoCl₄* + Cl*"}]}}, "on_the_layer_with_one_molecule_missing": {"doubts": ["Some of these results are doubtful; see the notes after them."], "the_layer_alone": {"room_above_the_roomiest_site_Å": 3.2, "moments_muB": {"cell": 0.28}, "work_function_eV": 3.55, "dipole_e_Å": 0.05}, "binding": {"value": {"quantity": "adsorption energy of the whole precursor, which is negative where it binds", "eV": {"r²SCAN+rVV10": -4.17, "optB88-vdW": -3.68, "rev-vdW-DF2": -3.1}, "agreement": "The slab's 3 methods with dispersion agree on the sign, and span 1.07 eV, or 26% of r²SCAN+rVV10's value."}, "held_by": "bonding of its Cl to the face's Ta and bonding of its Mo to an inhibitor's O", "shortest_distances_Å": {"its Mo to an inhibitor's O": 2.17, "its Cl to the face's Ta": 2.51}, "height_of_its_Mo_above_the_undisturbed_layer's_highest_heavy_atom_Å": -0.4, "bader_charge_of_the_bound_molecule_e": -1.24, "changes_among_the_surface's_own_bonds": "Ta2–N61 parted", "notes": ["In optB88-vdW the atoms' moments differ much from r²SCAN+rVV10's in the layer alone.", "In rev-vdW-DF2 the atoms' moments differ much from r²SCAN+rVV10's in the layer alone."]}, "reactions": [{"sort": "scission of its Mo–Cl bond", "equation": "MoCl₅ → MoCl₄* + Cl*", "outcome": "No barrier to the change of bonds was calculated, since in the learned potential this path's top lay over 0.4 eV under the gas, and the precursor didn't stay whole at its start.", "doubts": ["Some of these results are doubtful; see the notes after them."], "values": [{"quantity": "reaction energy with all the products on the surface, from the layer and the gas apart", "eV": {"r²SCAN+rVV10": -4.41, "optB88-vdW": -4.16, "rev-vdW-DF2": -3.81}, "agreement": "The slab's 3 methods with dispersion agree on the sign, and span 0.60 eV, or 14% of r²SCAN+rVV10's value."}], "notes": ["In optB88-vdW the atoms' moments differ much from r²SCAN+rVV10's in the products on the surface and the layer alone.", "In rev-vdW-DF2 the atoms' moments differ much from r²SCAN+rVV10's in the products on the surface and the layer alone."], "states": [{"state": "the products on the surface", "energy_eV": -4.41, "lengths_Å": {"Mo162–Cl163": 2.52, "Mo162–Ta77": 2.86, "Cl163–Ta73": 2.46}, "height_of_its_Mo_above_the_undisturbed_layer's_highest_heavy_atom_Å": -1.2, "bonded_neighbours_Å": {"Ta73": "N92 2.10, N89 2.14, N88 2.21, N57 2.22, N85 2.31, Cl163 2.46", "Ta77": "O114 1.95, N96 2.18, N93 2.23, N89 2.25, N92 2.25, N61 2.60", "Mo162": "O114 2.03, Cl166 2.31, Cl167 2.36, Cl163 2.52, Cl164 2.59", "Cl163": "Ta73 2.46, Mo162 2.52"}, "bader_charges_e": {"Ta73": 2.09, "Ta77": 2.18, "Mo162": 1.54, "Cl163": -0.63}, "moments_muB": {"cell": 1.89, "Ta73": 0.01, "Ta77": -0.14, "Mo162": 1.77, "Cl163": 0.03}, "work_function_eV": 4.86, "dipole_e_Å": -1.17}], "positions_Å": {"the products on the surface": "N57 10.78 4.85 8.06; N61 13.95 4.51 8.22; Ta73 10.97 4.61 10.26; Ta77 14.01 4.68 10.81; Ta78 13.92 7.75 10.28; Ta80 13.88 1.57 10.24; N85 9.29 6.20 10.26; N88 9.25 3.22 10.37; N89 12.41 6.19 10.36; N92 12.45 3.13 10.37; N93 15.52 6.23 10.26; N96 15.47 3.13 10.34; O114 15.04 4.76 12.47; Mo162 13.42 4.22 13.57; Cl163 11.08 4.56 12.72; Cl164 13.74 1.80 12.69; Cl165 14.02 7.70 12.66; Cl166 12.75 5.84 15.08; Cl167 14.91 3.36 15.19"}, "notes_on_the_results": {"doubts": ["Bonds that the equation doesn't show have changed in the products on the surface (Mo162–Cl165 parted), and its energy includes that."]}}, {"sort": "the reaction of a pose as DFT relaxed it", "equation": "MoCl₅ → its products* (Mo–Cl parted)", "outcome": "A pose that the learned potential had reached from the gas, with springs keeping the precursor whole, reacted as DFT relaxed it. No barrier before that pose was searched for.", "values": [{"quantity": "reaction energy with all the products on the surface, from the layer and the gas apart", "eV": {"r²SCAN+rVV10": -3.62, "optB88-vdW": -3.44, "rev-vdW-DF2": -2.93}, "agreement": "The slab's 3 methods with dispersion agree on the sign, and span 0.69 eV, or 19% of r²SCAN+rVV10's value."}], "notes": ["In optB88-vdW the atoms' moments differ much from r²SCAN+rVV10's in the products on the surface and the layer alone.", "In rev-vdW-DF2 the atoms' moments differ much from r²SCAN+rVV10's in the products on the surface and the layer alone."], "states": [{"state": "the products on the surface", "energy_eV": -3.62, "height_of_its_Mo_above_the_undisturbed_layer's_highest_heavy_atom_Å": -0.8, "other_changes_among_the_surface's_own_bonds": "N61–Ta77 parted", "bonded_neighbours_Å": {"Mo162": "O114 2.14, Cl165 2.29, Cl167 2.32, Cl166 2.34, Cl164 2.61"}, "bader_charges_e": {"Mo162": 1.58}, "moments_muB": {"cell": 1.98, "Mo162": 1.77}, "work_function_eV": 5.08, "dipole_e_Å": -1.35}]}], "not_searched": ["No further reaction was searched, since in the learned potential the precursor reacts freely with the face itself."], "note_on_the_rates": "The bound precursor hardly leaves at these temperatures, so its metal is taken up however slowly it then reacts.", "rates": {"celsius": [250, 400, 550], "gas_pressure_Pa": 10, "log10_collisions_with_a_site_per_second": [4.1, 4.1, 4.0], "the_whole_molecule": {"vibrations": "estimated", "entropy_of_adsorption_J_per_mol_K_at_400_C_and_1_bar": -225, "desorption": {"log10_prefactor_per_second_at_400_C": 19.6, "arrhenius_activation_energy_eV_at_400_C": {"r²SCAN+rVV10": 4.02, "rev-vdW-DF2": 2.95, "optB88-vdW": 3.53}, "log10_rate_constant_per_second": {"r²SCAN+rVV10": [-19.2, -10.5, -5.0], "rev-vdW-DF2": [-8.8, -2.5, 1.5], "optB88-vdW": [-14.5, -6.8, -2.0], "spread": [10.4, 8.0, 6.5]}}, "log10_share_of_sites_taken_if_it_did_not_react": {"r²SCAN+rVV10": [0.0, 0.0, 0.0], "rev-vdW-DF2": [0.0, 0.0, 0.0], "optB88-vdW": [0.0, 0.0, 0.0], "spread": [0.0, 0.0, 0.0]}}, "reactions": [{"equation": "MoCl₅ → MoCl₄* + Cl*", "note": "No barrier was found on the path to its product, so its rate is an upper limit.", "vibrations": "from the clean face and estimated", "log10_chance_that_a_colliding_molecule_reacts_before_it_leaves": {"r²SCAN+rVV10": [0.0, 0.0, 0.0], "rev-vdW-DF2": [0.0, 0.0, 0.0], "optB88-vdW": [0.0, 0.0, 0.0], "spread": [0.0, 0.0, 0.0]}, "log10_rate_per_site_per_second_if_it_were_the_only_reaction": {"r²SCAN+rVV10": [4.1, 4.1, 4.0], "rev-vdW-DF2": [4.1, 4.1, 4.0], "optB88-vdW": [4.1, 4.1, 4.0], "spread": [0.0, 0.0, 0.0]}}, {"equation": "MoCl₅ → its products* (Mo–Cl parted)", "note": "No barrier was found on the path to its product. By r²SCAN+rVV10 at 250 °C its product mostly falls back, so its rate rests on the assumed further step, and would be higher if that is quicker.", "vibrations": "estimated", "log10_rate_per_site_per_second_if_it_were_the_only_reaction": {"r²SCAN+rVV10": [-5.3, -4.1, -3.4], "rev-vdW-DF2": [-1.6, -1.2, -1.0], "optB88-vdW": [-2.4, -1.8, -1.5], "spread": [3.7, 2.9, 2.4]}}]}, "notes_on_the_results": {"doubts": ["The single point of the layer alone lies 0.05 eV below the run that made its structure, so the two are probably in different electronic states."]}}, "run_times": ["annealing of the layer with the learned potential PET-MAD and D3(BJ), 2 runs (161 to 174 atoms): 329 to 536 s each on 16 vCPUs (AMD EPYC, Intel Xeon).", "search for the precursor's poses on the layer with the learned potential PET-MAD and D3(BJ), 2 runs (167 to 180 atoms): 576 to 828 s each on 16 vCPUs (AMD EPYC, Intel Xeon).", "search for the precursor's reaction in the layer with the learned potential PET-MAD and D3(BJ), 2 runs (167 to 180 atoms): 3,352 to 4,861 s each on 16 vCPUs (AMD EPYC).", "r²SCAN+rVV10 relaxation of a molecule in the DFT code, with the learned potential PET-MAD choosing the steps (6 atoms): 104 s on 8 vCPUs (AMD EPYC).", "r²SCAN+rVV10 single point of a molecule in the DFT code, with a search for lower electronic states (6 atoms): 59 s on 8 vCPUs (AMD EPYC).", "r²SCAN+rVV10 relaxation, with the learned potential PET-MAD choosing the steps, 7 runs (167 to 180 atoms): 4,574 to 7,334 s each on 32 vCPUs (AMD EPYC, Intel Xeon).", "anneals by molecular dynamics, and relaxations with a learned potential, and not DFT, 2 runs (167 to 180 atoms): 53 to 150 s each on one shared H100.", "r²SCAN+rVV10 relaxation, with the learned potential PET-MAD choosing the steps, 4 runs (161 to 174 atoms): 254 to 1,462 s each on 16 vCPUs (AMD EPYC, Intel Xeon).", "r²SCAN+rVV10 single point, with a search for lower electronic states, 8 runs (161 to 180 atoms): 1,453 to 5,293 s each on 32 vCPUs (AMD EPYC, Intel Xeon).", "r²SCAN+rVV10 held relaxation, with the learned potential PET-MAD choosing the steps (180 atoms): 2,834 s on 32 vCPUs (AMD EPYC).", "rev-vdW-DF2 single point, with a search for lower electronic states, 8 runs (161 to 180 atoms): 516 to 4,147 s each on 32 vCPUs (AMD EPYC, Intel Xeon).", "optB88-vdW single point, with a search for lower electronic states, 8 runs (161 to 180 atoms): 555 to 5,011 s each on 32 vCPUs (AMD EPYC, Intel Xeon).", "rev-vdW-DF2 single point of a molecule in the DFT code, with a search for lower electronic states (6 atoms): 35 s on 8 vCPUs (AMD EPYC).", "optB88-vdW single point of a molecule in the DFT code, with a search for lower electronic states (6 atoms): 36 s on 8 vCPUs (AMD EPYC)."]}